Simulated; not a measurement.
{"formula": "Sc12MgFe6", "space_group": "Im-3", "property": "plasma frequency and Fermi velocity", "method": {"name": "r²SCAN", "program": "The DFT code and BoltzTraP2 26.3.1", "known_error": "In our tests on 28 metals, its plasma frequencies missed the measured ones by 13% in the median and were mostly too high, most of all in the magnets Fe and FeSn, at 1.7 and 2.6 times the measured."}, "notes": ["BoltzTraP2 interpolated the bands from 211 irreducible k-points. The sums over the Fermi surface are at 300 K, without spin–orbit coupling. The plasma frequency is Drude's, unscreened. All electrons are taken to have one mean free path λ, which isn't calculated. Correlations that make electrons heavier are left out.", "These are the figures of the magnetic order that is given, and can change much with that order.", "The remaining notes are on the crystal's structure and ground state.", "r²SCAN puts the magnetic metals Cr, Fe and Co too low in energy beside many of their compounds, so one that has been made can seem unstable, most of all where that element is among its competing phases.", "r²SCAN can give a metal moments that are too large, or that the real one lacks, and can choose the wrong order."], "structure": {"cell": {"a": 9.149}, "sites": [["Sc", "24g", 0, 0.1944, 0.2948], ["Mg", "2a", 0, 0, 0], ["Fe", "12e", 0.1173, 0, 0.5]], "relaxed_in": "r²SCAN", "starting_structure": "a calculated one from the Alexandria database"}, "values": {"plasma_frequency_eV": 1.88, "rms_fermi_velocity_1e5_m_per_s": 1.66, "resistivity_times_mean_free_path_1e-16_ohm_m2": 25.2, "spin_polarisation_of_current_percent": 23}, "ground_state": {"method": "r²SCAN", "program": "dft", "energy_above_hull_meV_per_atom": 127, "magnetic_order": "ferromagnetic"}, "notes_on_the_results": {"notes": ["The mean plasma frequency is 1.48 eV for the majority spin and 1.16 eV for the minority spin, which add in squares. In these sums the two spins have 0.45 and 0.54 states per eV and atom, with root-mean-square velocities of 1.92 and 1.39 × 10⁵ m/s. With one relaxation time, the current's spin polarisation is 23%, in favour of the majority spin."]}, "run_times": {"this_property": ["r²SCAN single point with band energies, 7 runs (19 atoms, 256 k-points, spin-polarised): from 32 s (bands at 83 k-points) to 4.1 min (bands at 320 k-points) on 16 vCPUs (Intel Xeon), summing to 12 min.", "BoltzTraP2, band interpolation and Boltzmann transport, 4 runs (19 atoms, 27 bands): from 5 s (18 irreducible k-points) to 7 s (211 irreducible k-points) on 4 vCPUs, summing to 22 s.", "Together these used 3.3 vCPU-hours."]}}